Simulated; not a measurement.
{"formula": "Cu3PS4", "space_group": "Pmn2_1", "property": "point defect", "of": {"defect": "Zn on Cu's site", "site": ["Cu", "2a", 0, 0.1514, 0]}, "method": {"name": "r²SCAN supercell at one k-point, searched from several starting structures in PBEsol, corrected for its size, and set against HSE06's band edges", "program": "VASP 6.6.1, with our DFT code for the band edges and the permittivity, and pydefect 0.10.1 for the correction", "known_error": "Twenty donors' levels were 0.15 eV from measured ones on average, but the seven deeper than 0.1 eV were 0.4 off and the worst 1.4; formation energies were 0.5 eV off for Schottky and Frenkel pairs, nearly all in halides, and a like calculation of neutral oxygen vacancies was 0.8 eV off."}, "notes": ["The remaining notes are on the crystal's structure and ground state.", "r²SCAN puts Cu's and Ag's filled d levels too high, so such a compound's gap is typically 0.6 to 1.1 eV too narrow, and can close."], "caution": "Some of these results are doubtful; see the notes after them.", "values": {"host_band_gap_eV": 2.24, "stable_charges": [1, 0, -1], "transition_levels": [{"charges": "+1/0", "above_valence_band_eV": 1.69, "below_conduction_band_eV": 0.55}, {"charges": "0/-1", "above_valence_band_eV": 1.82, "below_conduction_band_eV": 0.43}], "formation_energy_with_fermi_level_at_valence_band_top_eV": {"+1": 0.02, "0": 1.71, "-1": 3.53}, "formation_energy_with_fermi_level_in_mid_gap_eV": 1.14, "growth_for_these_energies": {"favours_the_defect": "most", "chemical_potentials_from_elements_at_0_K_eV": {"Zn": -1.58, "Cu": -0.46}, "in_equilibrium_with": ["solid Cu₂P₇ from the Materials Project", "solid ZnS from the Materials Project", "solid CuZnPS₄ from our own calculations"]}, "unpaired_electrons": {"+1": 0, "0": 1, "-1": 0}, "capture_of_a_carrier": {"charge_before": 0, "captures": "hole", "zero_phonon_line_eV": 1.69, "relaxation_energy_eV": 0.29, "mean_phonon_energy_meV": 36, "huang_rhys_factor": 8.1, "classical_barrier_to_nonradiative_capture_eV": 1.65, "emission_peak_if_radiative_eV": 1.39, "emission_width_at_300_K_eV": 0.31}}, "structure": {"cell": {"a": 7.22, "b": 6.291, "c": 6.038}, "sites": [["Cu", "2a", 0, 0.1514, 0], ["Cu", "4b", 0.2471, 0.3248, 0.4924], ["P", "2a", 0, 0.8256, 0.5027], ["S", "2a", 0, 0.1355, 0.6231], ["S", "2a", 0, 0.8213, 0.158], ["S", "4b", 0.2372, 0.668, 0.6183]], "relaxed_in": "r²SCAN", "starting_structure": "a measured one from the Crystallography Open Database"}, "ground_state": {"method": "r²SCAN", "program": "our DFT code", "energy_above_hull_meV_per_atom": 0, "magnetic_order": "none"}, "notes_on_the_results": {"notes": ["Charges from +1 to −1 were calculated, in a supercell of 64 atoms whose images lie 11.3 Å apart. There, at one mean-value k-point, away from Γ, VASP relaxed ten defect structures with PBEsol, and then, with r²SCAN, the best at each charge that the defect held. A relaxation stops, often at its first step in the second functional, once it is predicted to gain under 4 meV more in the first or 8 meV in the second, and that gain is counted. One that runs out of steps may have up to 50 meV left. The size correction (after Kumagai and Oba) uses a static permittivity of 9.6 to 10.2 by axis. Of two sites it is on the one that is lowest at a charge of +1, by 0.01 eV in PBEsol. Its other charges were started only there, and on another site its levels may differ.", "Aligned by the mean electrostatic potential, HSE06's valence-band top lies 0.69 eV below r²SCAN's, and its conduction-band bottom 0.15 eV above r²SCAN's, whose gap is 1.40 eV with the supercell's settings. Unless it is said below, a deep level stays put while those edges move, so its depth changes by that edge's shift.", "At a charge of +1, it has 4 S at 2.33 to 2.39 Å, where Cu had 4 S at 2.28 to 2.32 Å. At a charge of 0, with one unpaired electron and 65% of the atoms' spin on two P and four S, it has 4 S at 2.29 to 2.35 Å, where Cu had 4 S at 2.28 to 2.32 Å. At a charge of −1, it has 4 S at 2.22 to 2.33 Å, where Cu had 4 S at 2.28 to 2.32 Å.", "At a charge of 0 the defect can capture a hole from the valence-band top, which frees 1.69 eV. The atoms then move, by 1.9 amu^½ Å in mass-weighted distance, and give 0.29 eV to phonons, so the emission peaks at 1.39 eV. By the forces that set off that motion, the phonons' mean energy is 36 meV, and so the Huang–Rhys factor is 8.1. That makes the band 0.24 eV wide at half its height in the cold, and 0.31 eV at 300 K. The two states' parabolas cross 1.6 eV up, which is the classical barrier to capture without light. Any error in HSE06's gap passes into these energies. Stiff modes rule the phonons' mean energy, so the Huang–Rhys factor is a lower bound. In our tests in GaN, this method's emission peaks were 0.15 to 0.9 eV too low.", "These further numbers aren't settled. At a charge of 0 the search for a trapped electron found one that is bound by 0.69 eV, but only 19% of it lies on its leading atom. The distortion that traps the electron costs 0.39 eV, so that its light would peak at 1.16 eV.", "The charge 0 is stable by only 0.06 eV, which is within this method's error, so it may not be stable at all. Only the nearest neighbours are listed, so longer bonds may be left out."]}, "run_times": {"this_property": ["Our DFT code, r²SCAN single point (16 atoms, 36 k-points): 8 s on 4 vCPUs (AMD EPYC).", "Our DFT code, HSE06 single point with band energies (16 atoms, 54 k-points, bands at 3 k-points): 85 s on 16 vCPUs (AMD EPYC).", "Our DFT code, r²SCAN single point with band energies (16 atoms, 64 k-points, bands at 4 k-points): 13 s on 4 vCPUs (AMD EPYC).", "Our DFT code, r²SCAN DFPT Γ-point phonons, permittivity and Born charges with their ground state (16 atoms, 96 k-points, further k-points of its own for the field's response): 80 s on 16 vCPUs (AMD EPYC).", "pydefect, finite-size charge corrections, 14 runs: 2 to 3 s each on 4 vCPUs, summing to 35 s.", "Its runs, timed or not, include those on the perfect crystal, and any on an element, but not those behind its hull of competing phases."]}}